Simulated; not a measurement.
{"formula": "Ca2NiCu", "space_group": "R3m", "property": "one free layer's structure and bands, and the energy to peel it off the crystal", "method": {"name": "r²SCAN+rVV10", "program": "dft", "known_error": "In our tests its exfoliation energies lay within the wide scatter of measurements for three crystals and 35% under the one measurement for a fourth, and of gapless layers only graphene has been compared, whose work function it put 0.3 eV too low."}, "notes": ["The layer's values leave out spin–orbit coupling.", "The layer was relaxed with about 14 Å of vacuum between its images, keeping its symmetry, and wasn't tested for distortions or unstable vibrations. Its cell is converged to about 0.3% by its stress, with any steps made between relaxations in fixed cells.", "The space group and the ground state are the bulk crystal's, as are the sizes of the errors in the later notes, though their warnings about the method hold for the layer too."], "caution": "Some of these results are doubtful; see the notes after them.", "values": {"exfoliation_energy_meV_per_Å2": 52.8, "exfoliation_energy_meV_per_atom": 186, "layer_band_gap_eV": 0.0, "layer_states_at_fermi_level_per_eV_per_atom": 0.89, "layer_work_function_eV": 3.07, "layer_magnetic_order": "none", "layer_thickness_between_outermost_nuclei_Å": 3.55, "layer_strain_when_freed_percent": 1.0, "layer_spacing_in_the_crystal_Å": 7.15, "shortest_contact_between_layers_Å": 4.17}, "structure": {"free_layer": {"layer_group_in_its_standard_setting": "p-6m2", "cell": {"a": 4.08, "b": 4.08, "gamma": 120.0}, "columns": ["element", "x", "y", "height_Å"], "atoms": [["Ca", 0.0, 0.0, -1.775], ["Ca", 0.0, 0.0, 1.775], ["Ni", 0.3333, 0.6667, 0.0], ["Cu", 0.6667, 0.3333, 0.0]], "relaxed_in": "r²SCAN+rVV10"}, "bulk_crystal": {"cell": {"a": 4.039, "c": 21.45}, "sites": [["Ca", "3a", 0, 0, 0], ["Ca", "3a", 0, 0, 0.1721], ["Ni", "3a", 0, 0, 0.419], ["Cu", "3a", 0, 0, 0.753]], "relaxed_in": "r²SCAN+rVV10", "starting_structure": "a calculated one from the Alexandria database"}}, "ground_state": {"method": "r²SCAN+rVV10", "program": "dft", "energy_above_hull_meV_per_atom": 29, "magnetic_order": "none"}, "notes_on_the_results": {"notes": ["Those differ slightly, which adds to the error of any difference between the runs, and can by itself fail a check.", "The shortest contact between the crystal's layers is Ca–Ca, which may be partly a chemical bond, unlike those in the van der Waals crystals of our tests."]}, "run_times": {"this_property": ["r²SCAN+rVV10 single point (4 atoms, 1,960 k-points): 32 s on 4 vCPUs (AMD EPYC).", "r²SCAN+rVV10 single point (4 atoms, 1,960 k-points): 32 s on 16 vCPUs (AMD EPYC).", "r²SCAN+rVV10 single point, 4 runs (4 atoms, 196 k-points, cell with vacuum): from 14 s to 3.8 min (spin-polarised) on 4 vCPUs (AMD EPYC), summing to 8.2 min.", "r²SCAN+rVV10 relaxation in a fixed cell, 3 runs (4 atoms, 196 k-points, cell with vacuum): from 58 s (3 steps) to 68 s (4 steps) on 4 vCPUs (AMD EPYC), summing to 3.1 min.", "r²SCAN+rVV10 single point with band energies (4 atoms, 196 k-points, bands at 96 k-points, cell with vacuum): 42 s on 4 vCPUs (AMD EPYC).", "Together these used 59 vCPU-minutes."]}}